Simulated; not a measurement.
{"formula": "Sr2CaF7", "space_group": "C2/m", "property": "dielectric response", "method": {"name": "PBEsol perturbation theory, at 0 K", "program": "dft", "known_error": "In our tests of PBEsol on magnetic insulators, nearly all with a U, the electronic permittivity was typically 17% above the measured one (17 crystals, whose mean errors ran from 5 to 40%), and the static one typically 15% off, mostly too high, and at worst by about 43% (19, many measured at room temperature)."}, "notes": ["The remaining notes are on the crystal's structure and ground state.", "Where the moments lie on non-metals, the gap in r²SCAN can be far narrower than a hybrid functional's.", "r²SCAN can choose the wrong magnetic order, or give one to a crystal that really has none."], "caution": "The crystal's structure or ground state is in some doubt; see the notes after the results.", "structure": {"cell": {"a": 7.019, "b": 4.021, "c": 9.998, "beta": 92.13}, "sites": [["Sr", "4i", 0.3182, 0, 0.6769], ["Ca", "2a", 0, 0, 0], ["F", "2c", 0, 0, 0.5], ["F", "4i", 0.0111, 0, 0.2298], ["F", "4i", 0.3297, 0, 0.927], ["F", "4i", 0.3533, 0, 0.4076]], "relaxed_in": "r²SCAN", "starting_structure": "a calculated one from the Alexandria database"}, "values": {"static_permittivity": null, "electronic_permittivity": null, "ionic_permittivity": null, "refractive_index": null, "principal_refractive_indices": null, "birefringence": null, "reflectance_below_the_gap": null, "electronic_polarisability_Å3_per_formula_unit": null, "static_permittivity_tensor": null, "electronic_permittivity_tensor": null, "born_charges_e": null, "infrared_active_frequencies_cm-1": null, "permittivity_that_each_adds": null, "other_optical_frequencies_cm-1": null, "highest_polar_longitudinal_frequency_cm-1": null}, "ground_state": {"method": "r²SCAN", "program": "dft", "energy_above_hull_meV_per_atom": 65, "magnetic_order": "ferromagnetic", "kind_of_order_is_decided_in_this_method": false}, "notes_on_the_results": {"notes": ["No permittivity is given. In r²SCAN the gap is under 0.3 eV, so the crystal was relaxed again in PBEsol. These results are for that crystal, and the structure that is given is the one from which it began. The new cell is 1.3% smaller. In PBEsol the crystal has no gap, so it screens a steady field completely.", "The remaining notes are on the crystal's structure and ground state.", "The crystal's relaxation began in space group R-3m with 10 atoms in the primitive cell, and didn't keep that symmetry.", "The magnetic order is undecided, since the lowest states are too close to rank with confidence."]}, "run_times": {"this_property": ["PBEsol single point (20 atoms, 36 k-points, spin-polarised): 11 s on 4 vCPUs (Intel Xeon).", "PBEsol single point, 2 runs (spin-polarised): 18 s (10 atoms, 576 k-points) and 23 s (20 atoms, 288 k-points) on 16 vCPUs (Intel Xeon).", "PBEsol relaxation (20 atoms, 150 k-points, spin-polarised, 7 steps): 70 s on 16 vCPUs (Intel Xeon).", "PBEsol single point with band energies, 2 runs (10 atoms, 576 k-points, spin-polarised): 11 s (bands at 10 k-points) and 20 s (bands at 418 k-points) on 16 vCPUs (Intel Xeon).", "Together these used 39 vCPU-minutes."]}}